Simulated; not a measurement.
{"material": "amorphous SiO₂/largely crystalline HfO₂ with an oxide layer of 50% W and 50% Yb, at 10.9×10¹⁴ cations/cm²", "family": "thinner and thicker dipole layers between amorphous silica and largely crystalline hafnia", "design": {"dopant": "Yb", "codopant": "W", "share": 50, "cations": 12}, "added_cations_1e14_per_cm2": {"W": 5.44, "Yb": 5.44}, "method": "Learned potentials made this structure. NEP89 quenched the two films, and PET-MAD relaxed them, and then, with every mass set to 25 u, melted the middle of the stack at 5000 K, held it at 3200 K for 4.5 ps, cooled it to 1400 K in 9 ps and then to 100 K, and relaxed it. r²SCAN in VASP at 420 eV (PAW, Γ point, dipole correction) then relaxed it for up to 12 steps, towards 0.12 eV/Å. Atoms tagged 0 stayed where the potentials put them, and those tagged 2 moved as one body. A threshold shift is the vacuum step of a blank, which is the same stack with a layer of HfO₂, less this stack's. The learned potential is poor for open 4f shells, so it melted Lu in place of Yb, and only the DFT relaxation tells the two apart. There Yb is trivalent, with its 4f electrons held in the core, so their levels are left out of the gap. Our DFT code has no PAW file of Eu, Gd or Yb with 4f in the core, so VASP calculated these cells. The undoped ones are our DFT code's. The blank's layer has as many cations as this one. What HSE06 adds to the blank is taken from a blank with eight. No cell was tested for whether bonds still join the silica to the hafnia.", "check_against_measurements": "At this dose the method failed its check. With La, Al and Y, mean shifts from the blank were 0.37 V off, where predicting no shift gives 0.29, though the three came out in the measured order. From the stack with no layer, which wasn't the check's zero, they were 0.20 V off. The measured values were interpolated or scaled from other doses, and the other elements and quantities are unchecked at this one. No measured shift was compared for W. No measured shift was compared for Yb.", "limits": "There is no silicon channel, gate metal or fixed charge, and the layer was put at the interface by hand. The potentials have no explicit long-range electrostatics. PET-MAD's energies favour large dipoles more than r²SCAN's do, so it probably exaggerates differences between layers. The slab's free faces can set its gap. The melt's height is fixed by an assumed volume for each oxide, which the added thickness mostly repeats.", "note": "This is one small glass. Its step scatters from glass to glass by 0.6 to 1.2 V, depending on the layer, so only the mean of many is a prediction. A state's shares are of its weight inside VASP's PAW spheres, and another division would give other shares.", "zero_of_the_shifts": "The blank only adds HfO₂ to HfO₂, which should shift nothing, yet its vacuum step lies 0.41 ± 0.05 V from that of the stack with no layer, for an unknown cause. So the zero of these shifts is unsure by about that much, and those from the blank were mostly more negative than the measured ones. This layer's mean shift is negative from the blank and positive from the stack with no layer, so the calculation doesn't show which way it moves a threshold.", "threshold_shift_of_all_cells_V": {"mean": -0.281, "standard_error": 0.092, "cells": 128, "mean_from_the_stack_with_no_layer": 0.129}, "r2SCAN": {"vacuum_step_hafnia_less_silica_eV": -1.1, "slab_gap_eV": 2.57, "highest_filled_state_shares": {"Si": 0.0, "O": 0.97, "Hf": 0.01, "Yb": 0.02, "W": 0.0}, "lowest_empty_state_shares": {"Si": 0.0, "O": 0.18, "Hf": 0.08, "Yb": 0.02, "W": 0.72}, "threshold_shift_V": -0.249, "largest_force_left_eV_per_angstrom": 0.26, "dopants": {"W": {"effective_coordination_number": 4.69, "oxygen_bond_angstrom": 1.859, "share_of_its_oxygens_on_Si": 0.07, "share_of_its_oxygens_on_Hf": 0.72}, "Yb": {"effective_coordination_number": 4.7, "oxygen_bond_angstrom": 2.177, "share_of_its_oxygens_on_Si": 0.44, "share_of_its_oxygens_on_Hf": 0.41}}, "Si_O_Si_bridges": 41, "oxygens_on_one_Si": 14, "O_O_bonds": 0}, "structure_from_the_learned_potentials": {"cell_angstrom": [10.5, 10.5, 32.0], "elements": "Si O Si Si Si O O O O Si O O Si O O O O O Si O O Si O O Si Si O Si O Si O O O O Si O O Si O Si O O O Si Si O Si Si Si O Si O O O Si O O O O O O O O Si O O O O O Si O O O Hf Hf Hf Hf Hf Hf O Hf O Hf O O O O O Hf Hf O O O O Hf O O O Hf O O O O O Hf O O O O Hf Hf Hf Hf O O O O O O O O Hf O Hf O O O Hf O O O O Hf O O O O Hf O Hf O O Hf O Yb O O O O Yb O O O W Yb Yb O W W O W W O O Yb Yb O O O O O O O O O O W O O O O O O", "tags": "111101100011101111100011001001100010010001111001001111000110010000110111121221211111212122211222211112121211212212112211112112211122112222221222111111111111111111111111111111111111111", "positions_angstrom": [[0.24, 1.85, 13.708], [7.62, 1.618, 12.407], [6.434, 8.358, 11.644], [2.206, 7.12, 9.633], [8.864, 7.868, 6.543], [9.381, 1.546, 14.587], [1.475, 1.455, 19.034], [5.533, 2.681, 6.88], [7.373, 4.471, 6.24], [2.384, 2.802, 9.096], [3.618, 9.231, 13.15], [9.435, 4.399, 10.473], [5.452, 4.621, 15.962], [10.433, 10.126, 8.771], [4.333, 9.985, 10.591], [8.894, 9.947, 11.872], [9.4, 7.748, 10.473], [3.063, 1.567, 9.852], [8.072, 7.49, 9.563], [9.747, 3.645, 5.591], [7.304, 3.575, 8.684], [9.928, 2.061, 5.971], [5.001, 7.622, 11.653], [10.232, 1.774, 12.152], [4.35, 5.27, 9.0], [6.373, 3.944, 7.39], [2.474, 8.059, 10.979], [0.784, 9.171, 7.759], [3.167, 4.187, 8.881], [0.441, 4.908, 13.639], [1.247, 5.863, 9.913], [6.188, 0.344, 5.861], [8.029, 0.079, 7.707], [1.421, 7.861, 8.444], [0.563, 4.555, 10.596], [2.064, 2.247, 7.632], [4.922, 0.519, 8.214], [9.237, 8.392, 11.964], [10.311, 8.581, 6.622], [8.949, 4.845, 6.373], [3.718, 6.763, 9.079], [1.542, 0.977, 13.974], [8.269, 7.864, 16.435], [8.452, 4.617, 9.216], [4.533, 0.906, 9.782], [1.906, 10.106, 7.075], [2.13, 1.106, 6.499], [8.857, 1.071, 11.596], [5.07, 1.144, 6.714], [5.334, 5.141, 7.731], [5.22, 3.452, 11.384], [7.693, 7.609, 12.448], [5.478, 2.05, 10.461], [7.626, 5.947, 9.696], [7.746, 10.481, 6.101], [3.649, 1.097, 5.915], [9.071, 6.394, 5.868], [5.071, 4.758, 10.365], [0.971, 4.73, 12.116], [9.815, 1.931, 7.6], [0.899, 1.515, 5.5], [1.282, 6.062, 14.333], [9.45, 4.824, 7.93], [9.256, 0.728, 8.539], [8.181, 7.773, 8.028], [7.981, 8.925, 5.661], [7.273, 1.911, 16.619], [6.508, 3.931, 12.284], [8.751, 1.072, 5.384], [3.809, 8.797, 11.574], [6.94, 8.51, 10.134], [1.068, 3.196, 9.912], [5.303, 3.644, 22.745], [7.041, 9.132, 26.187], [1.309, 8.013, 17.318], [8.791, 6.548, 25.088], [5.288, 1.296, 25.086], [8.716, 2.371, 21.257], [5.288, 6.545, 25.089], [2.6, 2.136, 16.427], [3.416, 4.834, 22.436], [8.82, 3.781, 22.763], [7.051, 4.841, 22.522], [1.814, 6.306, 22.84], [1.787, 10.427, 26.557], [8.781, 1.052, 22.987], [0.044, 5.139, 24.609], [8.937, 9.055, 22.384], [0.04, 9.135, 26.188], [1.788, 6.546, 25.093], [0.036, 10.388, 24.604], [10.416, 1.009, 17.01], [1.834, 0.935, 22.995], [3.537, 10.384, 24.602], [0.04, 3.882, 26.19], [7.04, 2.409, 24.798], [1.787, 2.733, 26.613], [5.219, 8.884, 23.002], [8.566, 7.496, 21.124], [5.272, 1.031, 22.937], [8.538, 1.87, 19.113], [8.79, 7.984, 26.615], [5.792, 2.142, 19.257], [5.288, 10.425, 26.558], [7.093, 10.207, 22.526], [0.04, 7.665, 24.798], [0.34, 6.478, 17.873], [8.733, 6.32, 22.844], [8.787, 10.425, 26.562], [3.474, 10.308, 22.415], [8.79, 1.297, 25.087], [3.54, 9.132, 26.186], [0.131, 10.328, 22.534], [1.789, 7.986, 26.616], [8.463, 10.056, 17.622], [1.649, 9.163, 21.92], [7.041, 10.382, 24.602], [3.538, 7.658, 24.8], [0.92, 9.237, 18.833], [5.311, 6.219, 16.254], [4.067, 3.633, 20.705], [4.43, 7.729, 17.036], [0.039, 2.416, 24.795], [9.986, 0.168, 18.992], [3.851, 6.368, 21.043], [7.04, 7.659, 24.799], [8.786, 5.174, 26.559], [9.837, 5.152, 18.932], [6.741, 6.368, 21.124], [8.914, 9.007, 19.673], [5.289, 2.733, 26.612], [3.535, 5.132, 24.606], [0.113, 4.989, 22.367], [10.156, 0.846, 20.879], [7.037, 5.133, 24.604], [3.538, 2.41, 24.799], [5.287, 5.174, 26.562], [3.538, 3.881, 26.189], [8.791, 2.733, 26.615], [1.786, 1.298, 25.084], [0.402, 8.897, 15.722], [5.29, 7.984, 26.613], [7.039, 3.88, 26.187], [1.789, 5.176, 26.569], [3.078, 2.677, 14.155], [7.009, 3.564, 20.916], [10.345, 8.113, 13.01], [0.839, 3.367, 14.197], [4.946, 9.24, 15.637], [7.432, 5.454, 13.279], [3.941, 3.181, 12.311], [8.261, 4.233, 18.11], [8.308, 6.73, 19.026], [1.209, 2.214, 17.486], [9.21, 10.136, 15.641], [7.28, 2.281, 14.309], [6.094, 8.424, 18.169], [7.878, 8.292, 18.086], [5.25, 2.371, 21.172], [1.733, 3.844, 22.317], [5.248, 7.619, 21.635], [7.113, 2.794, 18.14], [4.955, 1.31, 14.245], [3.977, 8.787, 20.897], [1.636, 8.124, 14.106], [2.068, 7.615, 20.55], [4.171, 4.041, 15.249], [0.568, 3.857, 17.814], [6.78, 4.393, 14.988], [6.718, 8.72, 21.059], [2.81, 7.885, 15.912], [3.992, 1.044, 20.915], [8.793, 1.255, 9.981], [5.267, 6.297, 23.034], [5.78, 3.948, 17.41], [7.123, 10.403, 14.739], [5.44, 10.116, 14.184], [9.99, 3.949, 20.56], [6.136, 9.696, 12.496], [10.444, 6.494, 20.73], [6.999, 1.121, 21.185], [3.046, 7.559, 18.464], [9.331, 4.98, 13.643]]}, "structure_after_r2SCAN": {"cell_angstrom": [10.5, 10.5, 32.0], "elements": "Si O Si Si Si O O O O Si O O Si O O O O O Si O O Si O O Si Si O Si O Si O O O O Si O O Si O Si O O O Si Si O Si Si Si O Si O O O Si O O O O O O O O Si O O O O O Si O O O Hf Hf Hf Hf Hf Hf O Hf O Hf O O O O O Hf Hf O O O O Hf O O O Hf O O O O O Hf O O O O Hf Hf Hf Hf O O O O O O O O Hf O Hf O O O Hf O O O O Hf O O O O Hf O Hf O O Hf O Yb O O O O Yb O O O W Yb Yb O W W O W W O O Yb Yb O O O O O O O O O O W O O O O O O", "tags": "111101100011101111100011001001100010010001111001001111000110010000110111121221211111212122211222211112121211212212112211112112211122112222221222111111111111111111111111111111111111111", "positions_angstrom": [[0.402, 1.618, 13.646], [7.723, 1.546, 12.452], [6.477, 8.285, 11.64], [2.211, 7.122, 9.639], [8.864, 7.868, 6.543], [9.579, 1.268, 14.562], [1.533, 1.229, 19.066], [5.533, 2.681, 6.88], [7.373, 4.471, 6.24], [2.384, 2.802, 9.096], [3.753, 9.155, 13.182], [9.427, 4.391, 10.475], [5.512, 4.382, 15.997], [10.433, 10.126, 8.771], [4.348, 9.984, 10.602], [8.955, 9.848, 11.823], [9.438, 7.647, 10.474], [3.079, 1.571, 9.85], [8.099, 7.453, 9.556], [9.747, 3.645, 5.591], [7.304, 3.575, 8.684], [9.928, 2.061, 5.971], [5.029, 7.581, 11.606], [10.342, 1.607, 12.114], [4.35, 5.27, 9.0], [6.373, 3.944, 7.39], [2.499, 8.052, 11.002], [0.784, 9.171, 7.759], [3.167, 4.187, 8.881], [0.409, 4.657, 13.692], [1.264, 5.867, 9.969], [6.188, 0.344, 5.861], [8.029, 0.079, 7.707], [1.421, 7.861, 8.444], [0.552, 4.552, 10.609], [2.064, 2.247, 7.632], [4.922, 0.519, 8.214], [9.259, 8.29, 11.966], [10.311, 8.581, 6.622], [8.949, 4.845, 6.373], [3.718, 6.763, 9.079], [1.717, 0.761, 13.882], [8.459, 7.365, 16.489], [8.45, 4.606, 9.215], [4.546, 0.901, 9.782], [1.906, 10.106, 7.075], [2.13, 1.106, 6.499], [8.919, 0.978, 11.59], [5.07, 1.144, 6.714], [5.334, 5.141, 7.731], [5.27, 3.43, 11.372], [7.725, 7.502, 12.437], [5.51, 2.03, 10.452], [7.605, 5.928, 9.67], [7.746, 10.481, 6.101], [3.649, 1.097, 5.915], [9.071, 6.394, 5.868], [5.054, 4.738, 10.366], [0.896, 4.708, 12.149], [9.815, 1.931, 7.6], [0.899, 1.515, 5.5], [1.133, 5.86, 14.44], [9.45, 4.824, 7.93], [9.256, 0.728, 8.539], [8.181, 7.773, 8.028], [7.981, 8.925, 5.661], [7.454, 1.654, 16.633], [6.589, 3.937, 12.19], [8.751, 1.072, 5.384], [3.859, 8.778, 11.574], [6.994, 8.489, 10.143], [1.074, 3.198, 9.926], [5.386, 3.157, 22.69], [7.068, 8.656, 26.179], [1.467, 7.699, 17.3], [8.818, 6.072, 25.08], [5.316, 0.821, 25.077], [8.753, 1.991, 21.26], [5.316, 6.07, 25.081], [2.659, 1.85, 16.424], [3.421, 4.45, 22.437], [8.856, 3.363, 22.765], [7.092, 4.428, 22.496], [1.84, 5.837, 22.922], [1.815, 9.951, 26.548], [8.815, 0.63, 22.984], [0.071, 4.664, 24.601], [8.986, 8.656, 22.401], [0.067, 8.659, 26.18], [1.816, 6.071, 25.084], [0.064, 9.913, 24.596], [10.455, 0.733, 17.029], [1.864, 0.485, 23.005], [3.565, 9.908, 24.593], [0.067, 3.407, 26.182], [7.068, 1.934, 24.79], [1.814, 2.257, 26.605], [5.22, 8.374, 23.079], [8.613, 7.117, 21.178], [5.303, 0.472, 22.96], [8.586, 1.505, 19.133], [8.818, 7.508, 26.607], [5.827, 1.805, 19.235], [5.316, 9.949, 26.55], [7.126, 9.851, 22.53], [0.068, 7.189, 24.79], [0.735, 6.215, 18.308], [8.746, 5.895, 22.859], [8.815, 9.95, 26.554], [3.495, 9.898, 22.421], [8.818, 0.821, 25.079], [3.567, 8.657, 26.178], [0.158, 9.912, 22.522], [1.817, 7.511, 26.608], [8.59, 9.673, 17.594], [1.635, 8.757, 21.842], [7.069, 9.907, 24.594], [3.566, 7.183, 24.792], [1.031, 8.998, 18.717], [5.46, 5.99, 16.273], [4.097, 3.332, 20.652], [4.563, 7.53, 16.969], [0.066, 1.941, 24.787], [10.046, -0.166, 18.994], [3.802, 6.014, 21.066], [7.068, 7.184, 24.79], [8.814, 4.699, 26.551], [9.966, 4.844, 19.026], [6.787, 5.997, 21.144], [9.047, 8.641, 19.693], [5.317, 2.257, 26.604], [3.563, 4.656, 24.598], [0.154, 4.584, 22.399], [10.196, 0.471, 20.886], [7.064, 4.658, 24.596], [3.566, 1.934, 24.79], [5.315, 4.698, 26.554], [3.566, 3.405, 26.181], [8.818, 2.258, 26.607], [1.814, 0.823, 25.076], [0.52, 8.618, 15.742], [5.317, 7.508, 26.604], [7.067, 3.405, 26.179], [1.817, 4.7, 26.56], [3.211, 2.478, 14.181], [7.12, 3.257, 20.83], [10.33, 7.988, 13.055], [0.971, 3.141, 14.132], [5.022, 9.064, 15.648], [7.48, 5.304, 13.337], [4.038, 3.132, 12.361], [8.4, 3.923, 18.13], [8.425, 6.362, 19.091], [1.26, 1.947, 17.492], [9.354, 9.887, 15.626], [7.528, 2.103, 14.399], [6.226, 8.098, 18.138], [8.015, 7.916, 18.095], [5.248, 2.017, 21.073], [1.768, 3.434, 22.272], [5.264, 7.222, 21.667], [7.229, 2.52, 18.17], [5.123, 1.204, 14.334], [4.013, 8.446, 20.92], [1.66, 7.862, 14.113], [2.115, 7.295, 20.379], [4.168, 3.885, 15.336], [0.607, 3.606, 17.768], [6.788, 4.125, 14.969], [6.759, 8.362, 21.115], [2.919, 7.555, 15.845], [3.962, 0.718, 20.951], [8.801, 1.239, 9.989], [5.28, 5.795, 23.009], [5.886, 3.656, 17.411], [7.259, 10.153, 14.743], [5.529, 9.979, 14.2], [10.045, 3.588, 20.562], [6.22, 9.633, 12.48], [10.474, 6.111, 20.847], [7.023, 0.812, 21.231], [3.22, 7.43, 18.408], [9.294, 4.534, 13.76]]}, "run_times": ["melt and quench of 2 cells with the learned potential PET-MAD, 64 runs (183 atoms): 2,363 to 5,221 s each on 4 vCPUs (AMD EPYC, Intel Xeon).", "r²SCAN relaxation in VASP, 128 runs (183 atoms): 1,918 to 6,652 s each on 16 vCPUs (AMD EPYC, Intel Xeon).", "HSE06 single point in VASP, 4 runs (183 atoms): 1,917 to 3,871 s each on 16 vCPUs (AMD EPYC)."]}